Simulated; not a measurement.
{"formula": "K5NaO2Se", "space_group": "P4/mmm", "property": "Bader charges", "method": {"name": "r²SCAN+rVV10, with Bader's analysis of the density", "program": "our DFT code", "known_error": "In our tests on over 100 crystals, our DFT code's and VASP's mean charges of an element differed by 0.01 e in the median, and by about 0.3 e at most, in perchlorates, where our DFT code's match a calculation with all the electrons."}, "notes": ["A Bader charge is not an oxidation state: in a salt it's usually smaller, and in an alloy it also counts how the atoms share the space.", "Our own script averages the atoms' charges, and gives any maximum of the density on a bond between two like atoms of a non-metal or metalloid to those atoms."], "caution": "The crystal's structure or ground state is in some doubt; see the notes after the results.", "structure": {"cell": {"a": 5.143, "c": 9.866}, "sites": [["K", "1a", 0, 0, 0], ["K", "4i", 0, 0.5, 0.2253], ["Na", "1b", 0, 0, 0.5], ["O", "2g", 0, 0, 0.2807], ["Se", "1c", 0.5, 0.5, 0]], "relaxed_in": "r²SCAN+rVV10", "starting_structure": "a calculated one from the Alexandria database"}, "values": {"mean_charges_e": {"K": 0.77, "Na": 0.79, "O": -1.55, "Se": -1.52}, "mean_basin_volumes_Å3": {"K": 22.2, "Na": 14.0, "O": 26.5, "Se": 48.5}}, "ground_state": {"method": "r²SCAN+rVV10", "program": "our DFT code", "energy_above_hull_meV_per_atom": 50, "magnetic_order": "none"}, "notes_on_the_results": {"notes": ["The basins leave out 13% of the cell, where the density is under 0.001 electrons per bohr³.", "The remaining notes are on the crystal's structure and ground state.", "At its size, the gap in r²SCAN+rVV10 is typically 20 to 40% too narrow, by our tests, and can be under half the real one."]}, "run_times": {"this_property": ["Our DFT code, r²SCAN+rVV10 single point with Bader charges (9 atoms, 150 k-points): 25 s on 4 vCPUs (Intel Xeon)."]}}